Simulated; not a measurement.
{"formula": "SrCa5Mn4Ga2O16", "space_group": "Pm", "property": "magnetic ground state among collinear orders", "method": {"name": "r²SCAN+U (U = 1.7 eV on Mn)", "program": "dft", "known_error": "On oxides and halides with a U in our tests, it told rightly whether a magnet has a net moment or is an antiferromagnet in 158 of 184, missed measured ordered moments by 0.3 μB on average, and gave an order to 10 of 11 that really have none. Its competing phases and elements may have used one too. Put on one zero, their energies agreed within 0.13 meV per atom in nine of ten, but about one magnetic run in fifty ended in another state."}, "notes": ["The moments are spins alone, and a site's is that within a sphere whose radius is about 0.4 of its atom's shortest bond.", "A label such as Mn1 counts that element's sites, in the structure's order.", "The polarisation is averaged over about 0.1 eV."], "caution": "Some of these results are doubtful; see the notes after them.", "structure": {"cell": {"a": 5.369, "b": 11.017, "c": 5.535, "beta": 89.95}, "sites": [["Sr", "1a", 0.0028, 0, -0.0003], ["Ca", "1a", 0.4977, 0, 0.4859], ["Ca", "2c", 0.0189, 0.31, 0.0257], ["Ca", "2c", 0.5174, 0.3088, 0.4684], ["Mn", "2c", 0.0054, 0.1714, 0.502], ["Mn", "2c", 0.5061, 0.1713, 0.9897], ["Ga", "1b", 0.0587, 0.5, 0.5702], ["Ga", "1b", 0.5587, 0.5, 0.922], ["O", "1a", 0.0077, 0, 0.5496], ["O", "1a", 0.5049, 0, 0.9233], ["O", "1b", 0.407, 0.5, 0.6173], ["O", "1b", 0.9073, 0.5, 0.8756], ["O", "2c", 0.2581, 0.1564, 0.249], ["O", "2c", 0.2597, 0.1975, 0.7408], ["O", "2c", 0.4792, 0.356, 0.0645], ["O", "2c", 0.7498, 0.1556, 0.2514], ["O", "2c", 0.7616, 0.1983, 0.755], ["O", "2c", 0.9792, 0.3561, 0.428]], "relaxed_in": "r²SCAN+U (U = 1.7 eV on Mn)", "starting_structure": "a calculated one from the Materials Project"}, "values": {"magnetic_order": "ferromagnetic", "kind_of_order_is_decided_in_this_method": false, "net_moment_μB_per_formula_unit": 14.0, "magnetisation_T": 0.5, "site_moments_μB": {"Mn1": 3.1, "Mn2": 3.09, "O2": -0.05}, "spin_polarisation_at_fermi_level_percent": 100, "whole_band_gap_of_the_insulating_spin_eV": 3.27, "list_of_orders": [{"order": "parallel spins", "energy_meV_per_magnetic_atom": 0}, {"order": "spins opposed in none of the Mn2–Mn2 pairs at 3.76 Å, none of the Mn1–Mn1 pairs at 3.77 Å, none of the Mn1–Mn2 pairs at 3.80 Å and all of the Mn1–Mn1 pairs at 7.21 Å", "energy_meV_per_magnetic_atom": 1.0}, {"order": "spins opposed in none of the Mn2–Mn2 pairs at 3.76 Å, none of the Mn1–Mn1 pairs at 3.77 Å, half of the Mn1–Mn2 pairs at 3.80 Å and none of the Mn1–Mn1 pairs at 7.21 Å", "energy_meV_per_magnetic_atom": 48}, {"order": "spins opposed in all of the Mn2–Mn2 pairs at 3.76 Å, all of the Mn1–Mn1 pairs at 3.77 Å, all of the Mn1–Mn2 pairs at 3.80 Å and none of the Mn1–Mn1 pairs at 7.21 Å", "energy_meV_per_magnetic_atom": 322}]}, "ground_state": {"method": "r²SCAN+U", "program": "dft", "energy_above_hull_meV_per_atom": 2}, "notes_on_the_results": {"notes": ["By their coarse meshes of k-points, the list's energies can be several meV off.", "The magnetic order is undecided, since the lowest states are too close to rank with confidence. One of them has opposed spins and no net moment, and the values are for another. The pairs that O bridges at over 140° are Mn–O–Mn at 3.78 to 3.91 Å (158 to 170°).", "This is the lowest state found from 35 collinear starts. The list's distances and energies, per Mn, are from rougher runs with fewer k-points, on the structure relaxed from parallel spins. With the two compared states relaxed and with the full k-points, the best other state lies 3.3 meV per Mn higher. The list leaves out further states, from +66 up.", "The electrons with a U may settle in several states, and this is the lowest that a search found in this cell.", "It is a half-metal, with its gap in the minority spin.", "The crystal comes out as a metal with its U, which suits insulators: a U favours moments, and an order of charges or orbitals that would open a gap can be missed."]}}